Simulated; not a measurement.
{"reaction": "Zn(OtBu)2 + NH3 → Zn(NH2)(OtBu) + tBuOH", "what": "Exchange of OtBu in bis(tert-butoxo)zinc with NH3, in the gas", "ligands": {"OtBu": "tert-butoxo", "NH2": "amido"}, "about": "Each species is calculated as one uncharged molecule in vacuum, in its lowest form found, whatever its form in a real solid, liquid or vapour. Molecules are chosen to fill series, and some have never been made.", "series": ["Exchange of OtBu in M(OtBu)2 with NH3, in the gas", "Exchange of X in ZnX2 with NH3, in the gas", "Exchange of OtBu in Zn(OtBu)2 with a co-reactant, in the gas"], "method": {"program": "The DFT code, in Gaussian basis sets, with all electrons and scalar relativity (X2C).", "structures": "Shapes, conformers and spins were searched with the learned potential OrbMol-v2. The lowest few of each spin were then relaxed in PBE0-D3(BJ), which also gave the harmonic vibrations. That used x2c-TZVPPall on C and H, and the energies' basis on other atoms.", "energies": "Single points on those structures, each with a search for lower electronic states, in x2c-TZVPPall (quadruple zeta from K on) with added diffuse functions, and with no counterpoise correction. Open shells are unrestricted, and so is a singlet where that lowers it. Each species has the spin that is lowest in ωB97M-V, which is the main method. ωB97M(2) is a double hybrid.", "CCSD(T)": "On restricted Hartree–Fock orbitals, in x2c-TZVPPall, plus MP2's change on going to x2c-QZVPPall with added diffuse functions. Hf to Hg instead have cc-pwCVTZ-PP and cc-pwCVQZ-PP, with core potentials. The valence is correlated, with any shells just under it, and the rest is frozen. It isn't extrapolated to a complete basis.", "thermal_terms": "An ideal gas at 1 bar, of rigid rotors with PBE0-D3(BJ)'s unscaled harmonic vibrations. The entropy of modes under about 100 cm⁻¹ is damped by Grimme's formula. Only one conformer counts, so entropies and free energies of floppy molecules are rough. All the methods share these terms, and the spin–orbit shift.", "charges_and_bond_orders": "Intrinsic charges and spin populations come from the DFT code's own form of intrinsic atomic orbitals, and bond orders are Wiberg–Mayer indices in similar orbitals.", "spin_orbit_coupling": "Only degenerate radicals' first-order lowering is counted, from their PBE0 orbitals, or for a free atom from the DFT code's built-in PBE atom."}, "check_against_measurements": "This reaction counts as unchecked, as the check had too few cases like it. On 30 measured exchange enthalpies (nearly all the mean, per ligand, of replacing all of a centre's halides, methyls or hydrides with HF or water), ωB97M-V is off by a mean of 5 kJ/mol (11%), and passes the marks that were set beforehand.", "check_of_the_search": "Of 139 random reactions that were searched again, with 2.5 times the effort and other random starts, 0 of 263 species and 2 of 32 saddles came out over 4 kJ/mol lower. The largest fall in a barrier was 41 kJ/mol (13%). The reaction enthalpies moved by a mean of 0.1 kJ/mol (0.04%). That leaves out 1 whose repeat hadn't ended.", "products_less_reactants": {"enthalpy_at_298_K_kJ_per_mol": {"ωB97M-V": 17.6, "PBE0-D3(BJ)": 17.6, "r²SCAN-D4": 22.4, "ωB97M(2)": 21.2, "CCSD(T)": 24.0}, "agreement": "The 5 values agree on its sign. They span 6 kJ/mol, or 36% of ωB97M-V's.", "its_parts_kJ_per_mol": {"ωB97M-V electronic energy": 18.1, "spin–orbit shift": 0.0, "PBE0-D3(BJ) zero-point energy": 2.5, "heating to 298 K": -2.9}, "PBE0-D3(BJ)_entropy_at_298_K_J_per_mol_K": 32, "ωB97M-V_Gibbs_energy_at_1_bar_kJ_per_mol": {"298 K": 8, "500 K": -1, "700 K": -11}, "D3(BJ)_dispersion's_part_of_PBE0's_value_kJ_per_mol": 6.1}, "barrier": {"path": "One step, in the reactant's spin, in which one molecule of the co-reactant binds to the centre, and passes a hydrogen to the leaving ligand's donor atom. No other mechanism was searched, and one may be faster. Any complex of the two reactants isn't calculated here. Where a Lewis acid meets a base such as NH3 or H2O, the barrier from their complex can be higher by 100 kJ/mol or more.", "search": "It's the lowest found in 40 tries with the learned potential OrbMol-v2, refined in PBE0-D3(BJ). Only the potential's own saddle, which lies close by, was followed downhill to both sides.", "check_against_measurements": "This kind of step is unchecked, as the check had no such case. A check on 9 measured activation energies (of β-hydride elimination from alkyls of B, Al and Ga, and of the decay of SiH4, Si2H6 and GeH4) missed its marks, as only 5 gave a saddle in PBE0. With ωB97M-V added for such saddles, 9 of the same cases give one, and ωB97M-V is off by a mean of 10 kJ/mol (6.3%), and most on Si2H6, whose saddle lies under its products. Its changes between like molecules are 83% off, and too few are clear for a verdict.", "notes": ["The saddle lies below the separate reactants, which first bind to each other.", "In enthalpy the saddle lies below the separate products, so parting those takes more than this barrier."], "from_the_separate_reactants_to_the_saddle_without_tunnelling": {"enthalpy_at_298_K_kJ_per_mol": {"ωB97M-V": -4.4, "PBE0-D3(BJ)": -11.6, "r²SCAN-D4": -9.5, "ωB97M(2)": -0.7, "CCSD(T)": -7.4}, "agreement": "The 5 values leave its sign open, as at least one is within 4 kJ/mol of zero. They span 11 kJ/mol, or 250% of ωB97M-V's.", "its_parts_kJ_per_mol": {"ωB97M-V electronic energy": 2.4, "spin–orbit shift": 0.0, "PBE0-D3(BJ) zero-point energy": -2.1, "heating to 298 K": -4.7}, "PBE0-D3(BJ)_entropy_at_298_K_J_per_mol_K": -159, "ωB97M-V_Gibbs_energy_at_1_bar_kJ_per_mol": {"298 K": 43, "500 K": 76, "700 K": 108}, "D3(BJ)_dispersion's_part_of_PBE0's_value_kJ_per_mol": -11.7}, "saddle_in_PBE0-D3(BJ)": {"imaginary_wavenumber_cm⁻¹": 1091, "breaking": [{"bond": "N–H", "length_Å": 1.311, "order": 0.45}, {"bond": "Zn–O", "length_Å": 2.034, "order": 0.19}], "forming": [{"bond": "O–H", "length_Å": 1.198, "order": 0.43}, {"bond": "Zn–N", "length_Å": 1.953, "order": 0.36}], "moving_hydrogen's_intrinsic_charge_e": 0.33, "centre's_intrinsic_charge_e": 1.44, "atoms_Å": "Zn 0.000 0.000 0.000; C -1.207 -1.586 -2.703; C -1.251 -0.070 -2.537; C -0.023 0.565 -3.180; C -2.517 0.482 -3.182; O -1.320 0.264 -1.171; H -0.306 -1.992 -2.235; H -2.076 -2.037 -2.221; H -1.199 -1.880 -3.755; H -0.056 1.649 -3.053; H 0.036 0.344 -4.249; H 0.892 0.191 -2.711; H -3.397 0.045 -2.707; H -2.560 1.564 -3.049; H -2.550 0.259 -4.251; C 1.737 -3.133 0.176; C 2.595 -1.937 -0.224; C 2.909 -1.983 -1.710; C 3.885 -1.920 0.586; O 1.896 -0.735 0.044; H 0.799 -3.133 -0.385; H 1.502 -3.094 1.243; H 2.250 -4.076 -0.023; H 3.480 -2.879 -1.962; H 3.491 -1.107 -1.998; H 1.990 -1.991 -2.299; H 4.485 -1.050 0.315; H 4.476 -2.820 0.404; H 3.665 -1.866 1.654; N 0.658 0.209 1.827; H 1.608 -0.397 1.157; H 0.839 1.135 2.187; H 0.191 -0.317 2.553"}}, "rates": {"method": "Transition-state theory for this one path, with no tunnelling or recrossing, for a free precursor molecule in 100 Pa of the co-reactant. It's capped where the step or its reverse would outrun the collisions of hard spheres 5 Å across. Where the two bind by over about 90 kJ/mol, most of the precursor can be held as their complex, and reacts more slowly than this. It's the forward rate alone, in the high-pressure limit, so a small molecule at a reactor's pressure can be far slower, and a surface far faster. The rates aren't checked against measurements, and an error of 10 kJ/mol changes one 8-fold at 300 °C. The methods share their entropies, whose error can be tenfold too, and isn't in the spread.", "200 °C": {"log10_of_the_rate_per_s": {"ωB97M-V": 2.1, "PBE0-D3(BJ)": 2.9, "r²SCAN-D4": 2.7, "ωB97M(2)": 1.7, "CCSD(T)": 2.4}, "spread_across_methods_in_powers_of_ten": 1.2, "in_ωB97M-V": {"set_by": "the saddle", "ΔH_kJ_per_mol": -4, "log10_of_the_prefactor_of_exp(−ΔH/RT)_per_s": 1.7}}, "300 °C": {"log10_of_the_rate_per_s": {"ωB97M-V": 2.1, "PBE0-D3(BJ)": 2.8, "r²SCAN-D4": 2.6, "ωB97M(2)": 1.8, "CCSD(T)": 2.4}, "spread_across_methods_in_powers_of_ten": 1.0, "in_ωB97M-V": {"set_by": "the saddle", "ΔH_kJ_per_mol": -3, "log10_of_the_prefactor_of_exp(−ΔH/RT)_per_s": 1.8}}, "400 °C": {"log10_of_the_rate_per_s": {"ωB97M-V": 2.1, "PBE0-D3(BJ)": 2.7, "r²SCAN-D4": 2.5, "ωB97M(2)": 1.8, "CCSD(T)": 2.3}, "spread_across_methods_in_powers_of_ten": 0.8, "in_ωB97M-V": {"set_by": "the saddle", "ΔH_kJ_per_mol": -2, "log10_of_the_prefactor_of_exp(−ΔH/RT)_per_s": 1.9}}}, "species": [{"species": "Zn(OtBu)2", "name": "bis(tert-butoxo)zinc", "formula": "C8H18O2Zn", "spin": "singlet", "starts_relaxed": {"by the learned potential": 32, "by DFT, until clearly higher": 3}, "in_PBE0-D3(BJ)": {"bonds_to_the_centre": [{"ligand": "OtBu", "count": 2, "distances_Å": {"Zn–O": 1.758}, "bond_order": 0.48, "relaxed_force_constant_N_per_m": 356, "ligand's_intrinsic_charge_e": -0.7}], "angles_degrees": {"O–Zn–O": [174]}, "centre's_charge_e": {"intrinsic": 1.41, "Bader": 1.21}, "dipole_moment_D": 1.52, "highest_filled_level_eV": -7.35, "orbital_gap_eV": 6.67, "zero_point_energy_kJ_per_mol": 657.6, "entropy_at_298_K_J_per_mol_K": 511, "strongest_harmonic_infrared_bands_[cm⁻¹,km/mol]": [[1008, 219], [1218, 210], [3026, 109], [3102, 165], [3136, 160]], "atoms_Å": "Zn 0.000 0.000 0.000; C -1.136 -0.197 -2.997; C -1.687 0.854 -2.041; C -0.947 2.173 -2.230; C -3.178 1.049 -2.281; O -1.558 0.413 -0.703; H -0.060 -0.334 -2.838; H -1.633 -1.154 -2.830; H -1.278 0.091 -4.041; H -1.316 2.915 -1.520; H -1.075 2.566 -3.241; H 0.126 2.039 -2.061; H -3.706 0.108 -2.125; H -3.574 1.784 -1.579; H -3.372 1.396 -3.298; C 1.316 -2.709 1.211; C 2.187 -1.559 0.722; C 2.577 -1.780 -0.735; C 3.436 -1.444 1.585; O 1.497 -0.332 0.861; H 0.416 -2.799 0.592; H 1.005 -2.532 2.242; H 1.844 -3.664 1.166; H 3.166 -2.691 -0.863; H 3.162 -0.934 -1.099; H 1.682 -1.876 -1.361; H 4.048 -0.607 1.245; H 4.035 -2.356 1.539; H 3.155 -1.262 2.623"}}, {"species": "NH3", "name": "ammonia", "formula": "H3N", "smiles": "N", "spin": "singlet"}, {"species": "Zn(NH2)(OtBu)", "name": "amido(tert-butoxo)zinc", "formula": "C4H11NOZn", "spin": "singlet", "starts_relaxed": {"by the learned potential": 32, "by DFT, until clearly higher": 2}, "in_PBE0-D3(BJ)": {"bonds_to_the_centre": [{"ligand": "NH2", "count": 1, "distances_Å": {"Zn–N": 1.798}, "bond_order": 0.6, "relaxed_force_constant_N_per_m": 309, "ligand's_intrinsic_charge_e": -0.64}, {"ligand": "OtBu", "count": 1, "distances_Å": {"Zn–O": 1.76}, "bond_order": 0.46, "relaxed_force_constant_N_per_m": 353, "ligand's_intrinsic_charge_e": -0.73}], "angles_degrees": {"N–Zn–O": [180]}, "centre's_charge_e": {"intrinsic": 1.37, "Bader": 1.13}, "dipole_moment_D": 0.59, "highest_filled_level_eV": -7.15, "orbital_gap_eV": 6.43, "zero_point_energy_kJ_per_mol": 394.4, "entropy_at_298_K_J_per_mol_K": 412, "strongest_harmonic_infrared_bands_[cm⁻¹,km/mol]": [[459, 122], [1008, 121], [1227, 130], [3103, 74], [3133, 61]], "atoms_Å": "Zn 0.000 0.000 0.000; N 0.782 -1.520 0.559; H 0.758 -1.695 1.554; H 0.495 -2.368 0.091; C 1.001 3.092 -0.208; C -0.054 2.544 -1.163; C 0.606 2.056 -2.447; C -1.082 3.622 -1.480; O -0.765 1.488 -0.549; H 0.533 3.405 0.727; H 1.747 2.323 0.020; H 1.528 3.947 -0.636; H 1.351 1.284 -2.226; H 1.116 2.866 -2.972; H -0.145 1.629 -3.114; H -1.848 3.222 -2.146; H -0.616 4.485 -1.961; H -1.568 3.955 -0.562"}}, {"species": "tBuOH", "name": "tert-butanol", "formula": "C4H10O", "smiles": "CC(C)(C)O", "spin": "singlet"}], "run_times": ["search over shapes, conformers and spins, with the learned potential OrbMol-v2, 4 runs (4 to 29 atoms): 11 to 130 s each on 4 vCPUs (AMD EPYC, Intel Xeon).", "PBE0-D3(BJ) relaxations and vibrations, in the DFT code (29 atoms): 481 s on 16 vCPUs (AMD EPYC).", "single points in four functionals, with PBE0's charges and bond orders, in the DFT code, 2 runs (29 to 33 atoms): 158 to 208 s each on 16 vCPUs (AMD EPYC).", "PBE0-D3(BJ) relaxations and vibrations, in the DFT code, 2 runs (4 to 15 atoms): 7 to 30 s each on 4 vCPUs (AMD EPYC).", "single points in four functionals, with PBE0's charges and bond orders, in the DFT code, 2 runs (4 to 15 atoms): 15 to 38 s each on 4 vCPUs (AMD EPYC).", "PBE0-D3(BJ) relaxations and vibrations, in the DFT code (18 atoms): 201 s on 8 vCPUs (AMD EPYC).", "single points in four functionals, with PBE0's charges and bond orders, in the DFT code (18 atoms): 97 s on 8 vCPUs (AMD EPYC).", "CCSD(T) in a triple-zeta basis, and MP2 in a quadruple-zeta one, in the DFT code (29 atoms): 35 s on one H200.", "CCSD(T) in a triple-zeta basis, and MP2 in a quadruple-zeta one, in the DFT code (4 atoms): 3 s on 4 vCPUs (AMD EPYC).", "CCSD(T) in a triple-zeta basis, and MP2 in a quadruple-zeta one, in the DFT code, 2 runs (15 to 18 atoms): 28 to 442 s each on 16 vCPUs (AMD EPYC).", "search for the saddle point, with the learned potential OrbMol-v2 (33 atoms): 519 s on 4 vCPUs (Intel Xeon).", "PBE0-D3(BJ) saddle search and vibrations, in the DFT code (33 atoms): 253 s on 16 vCPUs (AMD EPYC).", "CCSD(T) in a triple-zeta basis, and MP2 in a quadruple-zeta one, in the DFT code (33 atoms): 61 s on one H100."]}